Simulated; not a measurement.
{"conductor": "W (bcc)", "grain_boundary": "asymmetric 52.2° boundary (3 -4 0)/(2 -11 10) (Σ75)", "guest": "H", "series": ["2.66 guests per nm² at the asymmetric 52.2° boundary (3 -4 0)/(2 -11 10) (Σ75) of W (bcc)"], "method_of_the_energies": "Plane-wave PAW DFT in our DFT code, at 0 K, without vibrations or spin–orbit coupling. The periodic cell has 300 atoms, and two boundaries about 16 Å apart, which an inversion makes alike. r²SCAN relaxed its atoms (to 0.015 eV/Å, on a coarser mesh, and without the program's test for saddles) and its third vector. The energies are single points on a mesh of 14 k-points in the whole zone, in a single layer along the normal, with a Gaussian smearing of 0.15 eV extrapolated to none, and with the search for lower electronic states on. Those in PBEsol and RPBE are on r²SCAN's structures, scaled evenly to each method's own bulk volume. The plane waves fade out smoothly around 540 eV in r²SCAN, 510 eV in PBEsol and 510 eV in RPBE. The segregation energy is the mean cost of moving a guest to the boundary from the perfect crystal, so a negative one favours the boundary. In the perfect crystal the guest has the lowest of 2 forms that r²SCAN relaxed, in holes that a learned potential proposed or in an atom's place. That cell is fixed, and has 144 sites and 64 k-points. Any of the host's atoms that are gained or lost count at the bulk's energy. The clean boundary has the same cutoffs and k-points.", "method_of_the_resistance": "Landauer transmission at zero bias between two semi-infinite perfect crystals, from plane-wave PAW DFT in our DFT code, in r²SCAN, PBEsol and LAK (the meta-GGA of Lebeda, Aschebrock and Kümmel), all on one structure. The junction's potential comes from a slab of 433 atoms, with about 15 Å or more of each crystal, k-points that span 38 Å or more, a Gaussian smearing of 0.1 eV and no search for lower electronic states. Each crystal's potential comes from a bulk run of its own. The plane waves fade out smoothly around 540 eV in r²SCAN, 510 eV in PBEsol and 570 eV in LAK. The conductance per area, G, is averaged over the electrons' energies at 300 K, with the atoms at rest, and is summed over 32 inequivalent k-points in r²SCAN, on a fixed mesh of 10×6. With G₁ and G₂ the perfect crystals' ballistic conductances, the specific resistance is 1/G − (1/G₁ + 1/G₂)/2, a formula that takes the arriving electrons' directions to be randomised. 1 fΩ m² is 10⁻¹⁵ Ω m². The junction is one boundary of the periodic cell, cut midway to the next on each side, and not relaxed again. The program's second, refined self-consistent run was left out.", "structure_found_by": "The clean boundary is the lowest that r²SCAN relaxed after a search on learned potentials. Each of its repeats was given 4 guests. 2 independent searches, and one more from their best, made 2,571 trials on the learned NEP89 and PET-MAD-XS, many with annealing, that varied the guests' places and the host's atoms. The learned PET-MAD ranked the best, and another learned potential annealed the lowest again. r²SCAN relaxed 13 candidates, and this is the lowest that ended soundly, as the relaxation's mesh ranked them. No larger repeat was tried, and the search kept the boundary to a layer about 10 Å thick. The host could rebuild, so the added resistance includes any change of the host's own form, and the segregation energy any gain that the clean boundary's search had missed.", "tests": "For three lone O and C atoms at such boundaries in Ru and Cu, finer meshes at the boundary changed the segregation energy by at most 0.025 eV (2.5%). A finer sum over k-points, with 15 Å of each crystal in place of 11, changed the added resistance by at most 3% of itself. Thicker grains weren't tested with a guest. Without one, grains about 1.7 times as thick changed the resistance by 7% in MoSi2, by 4% in Cu and by under 2% in seven other conductors. On 15 ordered grain boundaries in 11 conductors, 25 Å of each crystal in the slab changed the resistance by at most 0.5%. As a second code, SIESTA with TBtrans repeated 21 of our smaller general boundaries and faults in PBEsol, on the same structures and by the same formula. Of those, 9 had guests, and all were drawn at random. Our DFT code's whole resistance differed from SIESTA's by a median 0.9%, and by at most 19%.", "lab_check": "We found no usable measurement of what a known amount of an impurity adds to a boundary's resistance. On elemental metals' clean boundaries this method missed its lab check, as in earlier studies, since real polycrystals resisted up to several times as much. These energies haven't been compared with measurements.", "geometry": {"chosen": "At random, from the boundaries with unlike planes on the two sides that fit a small periodic cell, are turned by over 15° and lie over 10° from a symmetric one, leaving out those near Σ3 to Σ11. It stands for a general boundary, but isn't a draw from a real film's.", "lower grain": {"plane": "(3 -4 0)", "along_x": "[0 0 -1]"}, "upper grain": {"plane": "(2 -11 10)", "along_x": "[-1 -2 -2]"}, "disorientation_deg": 52.2, "that_smallest_equivalent_rotation's_axis_from_the_boundary's_normal_deg": 90, "sigma": 75, "largest_strain_of_either_grain_in_the_plane_percent": 0.0, "r²SCAN_lattice_constants_A": [3.169, 3.169, 3.169]}, "guests_per_nm2": 2.66, "segregation_energy_eV": {"r²SCAN": -1.13, "PBEsol": -1.14, "RPBE": -1.08}, "resistance": {"r²SCAN": {"specific_resistance_fOhm_m2": 1.64, "conductance_per_fOhm_m2": 0.349, "perfect_crystal's_ballistic_conductance_per_fOhm_m2": {"lower grain": 0.812, "upper grain": 0.82}, "percent_of_channels_reflected": {"lower grain": 57.0, "upper grain": 57.4}, "percent_that_must_reflect_for_want_of_a_channel_at_the_same_wavevector_of_this_cell": {"lower grain": 9.0, "upper grain": 9.0}, "change_in_the_resistance_on_every_other_k_point_percent": 0.0}, "PBEsol": {"specific_resistance_fOhm_m2": 1.49, "conductance_per_fOhm_m2": 0.3829, "perfect_crystal's_ballistic_conductance_per_fOhm_m2": {"lower grain": 0.887, "upper grain": 0.899}, "percent_of_channels_reflected": {"lower grain": 56.8, "upper grain": 57.4}, "percent_that_must_reflect_for_want_of_a_channel_at_the_same_wavevector_of_this_cell": {"lower grain": 8.0, "upper grain": 9.0}, "change_in_the_resistance_on_every_other_k_point_percent": 1.2}, "LAK": {"specific_resistance_fOhm_m2": 2.0, "conductance_per_fOhm_m2": 0.2928, "perfect_crystal's_ballistic_conductance_per_fOhm_m2": {"lower grain": 0.711, "upper grain": 0.707}, "percent_of_channels_reflected": {"lower grain": 58.8, "upper grain": 58.6}, "percent_that_must_reflect_for_want_of_a_channel_at_the_same_wavevector_of_this_cell": {"lower grain": 9.0, "upper grain": 9.0}, "change_in_the_resistance_on_every_other_k_point_percent": -2.1}, "PBEsol+SOC": {"no_result": "It ran out of memory."}}, "its_range_across_methods_as_percent_of_their_mean": 29.9, "resistivity_that_one_such_boundary_across_a_line_every_10_nm_would_add_uOhm_cm": {"r²SCAN": 16.4, "PBEsol": 14.9, "LAK": 20.0}, "the_clean_boundary": {"r²SCAN_energy_J_m2": 2.64, "specific_resistance_fOhm_m2": {"r²SCAN": 1.63, "PBEsol": 1.48, "LAK": 2.01}}, "added_resistance": {"fOhm_m2": {"r²SCAN": 0.014, "PBEsol": 0.015, "LAK": -0.001}, "as_percent_of_the_clean": {"r²SCAN": 0.8, "PBEsol": 1.0, "LAK": -0.1}, "agreement": "It's within our margin of 1.5% in every method.", "fOhm_m2_on_every_other_k_point": {"r²SCAN": 0.034, "PBEsol": 0.023, "LAK": 0.054}}, "the_boundary": {"about": "In r²SCAN, against the perfect crystal with as many atoms. An atom is disturbed if its dozen or so nearest neighbours lie, as a root mean square, over 0.27 Å from their places on either side. Those counts, the distances and the holes are of the host's atoms alone. A guest's neighbours reach to 1.25 times its shortest bond to another element, allowing for the atoms' sizes.", "guests": [{"height_over_the_boundary's_plane_A": -0.5, "neighbours_A": [["W", 1.89], ["W", 1.9], ["W", 1.9]], "Voronoi_volume_A3": 11.1, "Bader_charge_e": -0.48}, {"height_over_the_boundary's_plane_A": 0.8, "neighbours_A": [["W", 1.92], ["W", 1.97], ["W", 2.07], ["W", 2.31]], "Voronoi_volume_A3": 10.8, "Bader_charge_e": -0.46}, {"height_over_the_boundary's_plane_A": -0.2, "neighbours_A": [["W", 1.97], ["W", 2.03], ["W", 2.04], ["W", 2.24], ["W", 2.38]], "Voronoi_volume_A3": 11.1, "Bader_charge_e": -0.47}, {"height_over_the_boundary's_plane_A": 0.9, "neighbours_A": [["W", 1.89], ["W", 2.02], ["W", 2.03]], "Voronoi_volume_A3": 11.9, "Bader_charge_e": -0.44}], "the_guest_in_the_bulk": {"sort": "an added atom", "neighbours_A": [["W", 1.83], ["W", 1.83], ["W", 1.83], ["W", 1.84]], "Voronoi_volume_A3": 8.8, "Bader_charge_e": -0.59}, "with_the_guests": {"repeat's_area_A2": 150.6, "excess_volume_A3_per_A2": 0.33, "disturbed_atoms_per_nm2": 31.2, "thickness_of_their_layer_A": 5.3, "change_in_pairs_within_3.83_A_per_nm2": {"W–W": -12.6}, "shortest_distances_A": {"W–W": {"here": 2.44, "in_the_bulk": 2.74}}, "roomiest_hole's_distance_to_its_atoms_A": {"here": 2.3, "in_the_bulk": 1.77}}, "clean": {"repeat's_area_A2": 150.6, "excess_volume_A3_per_A2": 0.27, "disturbed_atoms_per_nm2": 31.2, "thickness_of_their_layer_A": 5.3, "change_in_pairs_within_3.83_A_per_nm2": {"W–W": -8.0}, "shortest_distances_A": {"W–W": {"here": 2.43, "in_the_bulk": 2.74}}, "roomiest_hole's_distance_to_its_atoms_A": {"here": 2.26, "in_the_bulk": 1.77}}}, "structure": {"repeat_in_the_plane_A": [[9.507, 0.0, 0.0], [-3.169, 15.8449, 0.0]], "lower_crystal": {"fills_the_heights_below_A": 0.0, "vectors_A": [[-3.169, 0.0, 0.0], [0.0, -15.8449, 0.0], [1.5845, -2.2183, 0.3169]], "atoms_A": [["W", -0.792, 9.032, -0.158]]}, "atoms_between_A": [["W", 7.143, 6.818, 0.158], ["W", 3.973, 6.818, 0.159], ["W", 0.808, 6.818, 0.159], ["W", 5.573, 4.602, 0.463], ["W", 2.402, 4.6, 0.463], ["W", -0.765, 4.596, 0.469], ["W", 3.984, 2.369, 0.763], ["W", 7.153, 2.368, 0.765], ["W", 0.811, 2.369, 0.766], ["W", 2.375, 0.16, 1.112], ["W", 8.711, 0.157, 1.113], ["W", 5.545, 0.156, 1.119], ["W", 0.761, 13.798, 1.437], ["W", -2.408, 13.798, 1.443], ["W", 3.931, 13.792, 1.446], ["W", -0.834, 11.572, 1.747], ["W", 5.505, 11.575, 1.755], ["W", 2.341, 11.565, 1.756], ["W", 7.103, 9.338, 2.051], ["W", 0.784, 9.334, 2.057], ["W", 3.949, 9.336, 2.068], ["W", -0.769, 7.124, 2.399], ["W", 5.566, 7.131, 2.4], ["W", 2.4, 7.123, 2.402], ["W", 0.837, 4.924, 2.673], ["W", 7.178, 4.928, 2.675], ["W", 4.009, 4.927, 2.675], ["W", 2.419, 2.691, 2.95], ["W", 5.589, 2.696, 2.951], ["W", 8.744, 2.68, 2.966], ["W", 0.765, 0.463, 3.345], ["W", 3.948, 0.461, 3.349], ["W", 7.104, 0.457, 3.352], ["W", 2.311, 14.115, 3.672], ["W", -0.849, 14.131, 3.676], ["W", 5.486, 14.134, 3.68], ["W", 0.715, 11.916, 3.928], ["W", 7.054, 11.919, 3.942], ["W", 3.891, 11.895, 3.952], ["W", -0.846, 9.637, 4.205], ["W", 2.386, 9.621, 4.272], ["W", 5.502, 9.648, 4.276], ["W", 7.192, 7.412, 4.657], ["W", 4.016, 7.419, 4.674], ["W", 0.847, 7.402, 4.679], ["W", 5.655, 5.25, 4.902], ["W", 2.477, 5.235, 4.913], ["W", -0.689, 5.223, 4.922], ["W", 0.904, 2.995, 5.062], ["W", 4.082, 3.007, 5.072], ["W", 7.223, 2.999, 5.093], ["W", 2.33, 0.787, 5.573], ["W", 5.522, 0.767, 5.585], ["W", 8.596, 0.757, 5.68], ["W", 3.779, 14.417, 5.969], ["W", 0.65, 14.471, 6.003], ["W", -2.512, 14.511, 6.007], ["W", 2.19, 12.184, 6.097], ["W", -0.967, 12.272, 6.116], ["W", 5.384, 12.283, 6.122], ["W", 0.65, 9.954, 6.223], ["W", 7.051, 9.951, 6.328], ["W", 3.931, 9.944, 6.487], ["W", 5.689, 7.708, 6.998], ["W", -0.642, 7.71, 7.073], ["W", 2.536, 7.571, 7.15], ["W", 4.208, 5.428, 7.155], ["W", -0.524, 3.014, 7.156], ["W", 1.012, 5.323, 7.175], ["W", 2.688, 3.117, 7.183], ["W", 7.381, 5.492, 7.202], ["H", 3.089, 1.266, 7.238], ["W", 5.823, 3.264, 7.253], ["H", 5.533, 1.268, 7.557], ["W", 1.886, 9.99, 8.33], ["W", -0.892, 10.611, 8.364], ["W", 3.406, 12.217, 8.397], ["W", 5.983, 11.31, 8.415], ["W", 0.679, 12.843, 8.425], ["W", 4.926, 14.414, 8.442], ["W", -1.981, 13.533, 8.458], ["W", 2.199, 15.09, 8.513], ["H", -1.486, 8.638, 8.595], ["W", 2.677, 0.014, 8.607], ["H", 5.445, 8.843, 8.665], ["W", 0.042, 0.79, 8.737], ["W", 6.889, 1.466, 8.978], ["W", 4.16, 2.214, 9.251], ["W", 1.411, 3.056, 9.375], ["W", 8.307, 3.848, 9.432], ["W", 3.005, 5.258, 9.516], ["W", 5.668, 4.53, 9.531], ["W", 0.404, 6.055, 9.637], ["W", 7.293, 6.734, 9.691], ["W", 4.696, 7.449, 9.7], ["W", 2.127, 8.125, 10.078], ["W", -0.466, 8.861, 10.201], ["W", 6.377, 9.598, 10.294], ["W", 3.778, 10.394, 10.402], ["W", 1.141, 11.169, 10.551], ["W", -1.497, 11.881, 10.614], ["W", 5.367, 12.639, 10.654], ["W", 2.719, 13.4, 10.722], ["W", 0.057, 14.109, 10.78], ["W", -2.589, 14.849, 10.854], ["W", 4.275, 15.585, 10.961], ["W", 4.771, 0.44, 11.098], ["W", 2.1, 1.182, 11.234], ["W", 8.959, 1.93, 11.338], ["W", 6.313, 2.668, 11.457], ["W", 3.642, 3.411, 11.583], ["W", 0.994, 4.177, 11.709], ["W", 7.858, 4.917, 11.793], ["W", 5.221, 5.654, 11.872], ["W", 2.607, 6.365, 12.003], ["W", -0.027, 7.101, 12.144], ["W", 6.852, 7.835, 12.211], ["W", 4.225, 8.579, 12.325], ["W", 1.602, 9.33, 12.476], ["W", -1.032, 10.08, 12.576], ["W", 5.853, 10.817, 12.66], ["W", 3.228, 11.573, 12.762], ["W", 0.575, 12.324, 12.871], ["W", -2.071, 13.065, 12.952], ["W", 4.795, 13.799, 13.039], ["W", 2.147, 14.529, 13.14], ["W", -0.505, 15.267, 13.235], ["W", 0.012, 0.154, 13.339], ["W", 6.87, 0.886, 13.45], ["W", 4.222, 1.624, 13.566], ["W", 1.566, 2.359, 13.68], ["W", 8.424, 3.097, 13.787], ["W", 5.78, 3.838, 13.893], ["W", 3.143, 4.578, 14.007], ["W", 0.499, 5.316, 14.119], ["W", 7.362, 6.055, 14.221], ["W", 4.736, 6.796, 14.317], ["W", 2.107, 7.538, 14.443], ["W", -0.531, 8.277, 14.547], ["W", 6.339, 9.024, 14.646], ["W", 3.717, 9.771, 14.751], ["W", 1.082, 10.519, 14.864], ["W", -1.561, 11.261, 14.966], ["W", 5.309, 12.004, 15.07], ["W", 2.673, 12.744, 15.173], ["W", 0.03, 13.483, 15.276], ["W", -2.614, 14.221, 15.373], ["W", 4.246, 14.955, 15.482], ["W", 1.601, 15.689, 15.587], ["W", 2.123, 0.578, 15.695]], "upper_crystal": {"fills_the_heights_above_A": 15.749, "vectors_A": [[-9.507, 0.0, 0.0], [3.169, -15.8449, 0.0], [-2.6408, 0.7394, 0.1056]], "atoms_A": [["W", 8.983, 1.315, 15.801]]}}, "run_times": ["search for the boundary's low forms, on the learned potentials NEP89, PET-MAD-XS and PET-MAD, 3 runs: 4,717 to 4,775 s each on 32 vCPUs (AMD EPYC).", "anneals by molecular dynamics, and relaxations with a learned potential, and not DFT (300 atoms): 794 s on one shared H100.", "r²SCAN relaxation of a form of the boundary, in our DFT code, 13 runs (300 atoms): 25 to 68 s each on one H100.", "r²SCAN single points of the grains' perfect crystals, in our DFT code (1 atoms): 8 s on 16 vCPUs (AMD EPYC).", "r²SCAN relaxation of the clean boundary, in our DFT code (292 atoms): 333 s on 32 vCPUs (Intel Xeon).", "relaxations of the guest in the perfect crystal's holes, on the learned potential PET-MAD (145 atoms): 101 s on 32 vCPUs (AMD EPYC).", "r²SCAN relaxation of the guest in the perfect crystal, in our DFT code, 2 runs (144 to 145 atoms): 246 to 1,325 s each on 16 vCPUs (AMD EPYC, Intel Xeon 6975P-C).", "r²SCAN single point of the perfect supercell, in our DFT code (144 atoms): 247 s on 16 vCPUs (Intel Xeon).", "r²SCAN single point of the guest in the perfect crystal, in our DFT code (145 atoms): 95 s on one H100.", "r²SCAN single point of the perfect supercell, in our DFT code (144 atoms): 69 s on one H100.", "PBEsol relaxation of the bulk, in our DFT code (1 atoms): 9 s on one H200.", "PBEsol single point of the guest in the perfect crystal, in our DFT code (145 atoms): 60 s on one H100.", "PBEsol single point of the perfect supercell, in our DFT code (144 atoms): 40 s on one H100.", "RPBE relaxation of the bulk, in our DFT code (1 atoms): 7 s on one H200.", "RPBE single point of the guest in the perfect crystal, in our DFT code (145 atoms): 63 s on one H100.", "RPBE single point of the perfect supercell, in our DFT code (144 atoms): 38 s on one H100.", "r²SCAN single point of the bicrystal with its guests, in our DFT code (300 atoms): 174 s on one H100.", "r²SCAN single points of the grains' perfect crystals, in our DFT code (1 atoms): 14 s on one H100.", "PBEsol single point of the bicrystal with its guests, in our DFT code (300 atoms): 91 s on one H100.", "PBEsol single points of the grains' perfect crystals, in our DFT code (1 atoms): 24 s on one H100.", "RPBE single point of the bicrystal with its guests, in our DFT code (300 atoms): 113 s on one H100.", "RPBE single points of the grains' perfect crystals, in our DFT code (1 atoms): 13 s on one H100.", "r²SCAN single point of the bicrystal, in our DFT code (292 atoms): 171 s on one H100.", "PBEsol single point of the bicrystal, in our DFT code (292 atoms): 103 s on one H100.", "RPBE single point of the bicrystal, in our DFT code (292 atoms): 94 s on one H100.", "r²SCAN transmission in our DFT code, 2 runs (429 to 433 atoms): 804 to 817 s each on one H100.", "PBEsol transmission in our DFT code, 2 runs (429 to 433 atoms): 771 to 806 s each on one H100.", "LAK transmission in our DFT code, 2 runs (429 to 433 atoms): 885 to 926 s each on one H100.", "transmission in our DFT code, with no result as it ran out of memory, 4 runs: 33 to 38 s each on one H100.", "PBEsol+SOC transmission in our DFT code, in which at least one calculation stopped for want of memory, 4 runs: 847 to 2,347 s each on 32 vCPUs (AMD EPYC, Intel Xeon).", "r²SCAN relaxation of the boundary with its guests taken out again, in our DFT code (292 atoms): 421 s on 32 vCPUs (Intel Xeon)."]}